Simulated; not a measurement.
{"formula": "Pt2MnSi", "space_group": "Cmcm", "property": "electric field gradients and quadrupole couplings", "method": {"name": "r²SCAN", "program": "dft", "known_error": "These runs use the DFT code's usual PAW data, as the ground state did."}, "notes": ["The gradients are for atoms at rest. Vzz is the tensor's principal value of largest size. A coupling is the size of eQVzz/h, for the isotope's tabulated quadrupole moment Q (Stone, IAEA, INDC(NDS)-0833, 2021).", "Spin–orbit coupling is left out, which can move the gradients at and beside Pt. In our tests it moved some heavy elements' by next to nothing, and Bi's in Bi₂Se₃ by over half.", "We haven't compared a gradient at Pt with measurement, so the known error doesn't cover it.", "The gradients are those of the magnetic state, whose order, uneven filling of the orbitals or slight distortion can give a site a gradient or an asymmetry that the structure's symmetry forbids. Where it makes a site's atoms differ, the largest is given. An NQR line leaves out the hyperfine field of that order, which would split it.", "The remaining notes are on the crystal's structure and ground state.", "r²SCAN can give a metal moments that are too large, or that the real one lacks, and can choose the wrong order."], "caution": "Some of these results are doubtful; see the notes after them.", "values": {"sites": {"Pt": {"Vzz_1e21_V_per_m2": 15.0, "asymmetry": 0.3, "Vzz_axis": "along a"}, "Mn": {"Vzz_1e21_V_per_m2": 2.46, "asymmetry": 0.33, "isotope": "55Mn", "quadrupole_coupling_size_MHz": 19.6, "highest_NQR_line_MHz": 5.77}, "Si": {"Vzz_1e21_V_per_m2": -2.96, "asymmetry": 0.32}}}, "structure": {"cell": {"a": 3.401, "b": 10.107, "c": 6.941}, "sites": [["Pt", "8f", 0, 0.1341, 0.0421], ["Mn", "4c", 0, 0.4662, 0.25], ["Si", "4c", 0, 0.7389, 0.25]], "relaxed_in": "r²SCAN", "starting_structure": "a calculated one from the Alexandria database"}, "ground_state": {"method": "r²SCAN", "program": "dft", "energy_above_hull_meV_per_atom": 2, "magnetic_order": "ferromagnetic", "kind_of_order_is_decided_in_this_method": false}, "notes_on_the_results": {"notes": ["By Löwdin's projections in the DFT code, Pt's d orbitals hold 9.06 electrons, and dxy + dx²−y² − (dxz + dyz)/2 − dz² is −0.07, with z along the axis of Vzz. These counts move charge from anions to cations, so they compare only between sites with like neighbours, and to about 0.03 electron. A positive imbalance makes Vzz more positive, but uneven p orbitals, which aren't counted, often outweigh it.", "The gradient at Pt is what is left of large parts that cancel.", "At Mn and Si, a coarser mesh of k-points may change the gradient by up to a quarter, or by 0.04 × 10²¹ V/m² where it is small.", "The remaining notes are on the crystal's structure and ground state.", "The magnetic order is undecided, since the lowest states are too close to rank with confidence."]}, "run_times": {"this_property": ["r²SCAN single point with electric field gradients (8 atoms, 3,456 k-points, spin-polarised): 56 s on 16 vCPUs (Intel Xeon).", "r²SCAN single point with electric field gradients on a coarser k-mesh as a check (8 atoms, 1,600 k-points, spin-polarised): 2.2 min on 16 vCPUs (Intel Xeon).", "r²SCAN single point (8 atoms, 800 k-points, spin-polarised): 29 s on 16 vCPUs (AMD EPYC).", "Together these used 57 vCPU-minutes."]}}